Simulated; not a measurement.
{"formula": "Co2GeS4", "space_group": "Fd-3m", "property": "magnetic moments under pressure", "method": {"name": "r²SCAN, from cells of slightly less and more volume with the shape and atoms relaxed, at 0 K", "program": "dft", "known_error": "In our tests of r²SCAN on three strongly magnetic metals, the net moment's fall with pressure was within 12% of the measured one in two of them, but three times too small in YFe₂, and in 29 crystals whose d ln m/d ln V was 1 or more, another meta-GGA found no magnetic order in half, and typically differed by a factor of two in the rest."}, "notes": ["The remaining notes are on the crystal's structure and ground state.", "Without a U, r²SCAN can turn an insulating sulfide or selenide with moments into a metal, as r²SCAN did GaV₄S₈ in our tests, though most such metals had no gap in HSE06 either.", "r²SCAN can give a metal moments that are too large, or that the real one lacks, and can choose the wrong order."], "caution": "Some of these results are doubtful; see the notes after them.", "structure": {"origin_choice": 2, "cell": {"a": 9.719}, "sites": [["Co", "16c", 0, 0, 0], ["Ge", "8b", 0.375, 0.375, 0.375], ["S", "32e", 0.2366, 0.2366, 0.2366]], "relaxed_in": "r²SCAN", "starting_structure": "a calculated one from the Open Quantum Materials Database"}, "values": {"log_moment_slope_with_log_volume": null, "hydrostatic_bulk_modulus_GPa": 99.8}, "ground_state": {"method": "r²SCAN", "program": "dft", "energy_above_hull_meV_per_atom": 93, "magnetic_order": "ferromagnetic"}, "notes_on_the_results": {"notes": ["With 2% less and more volume (steps of 0.02 in ln V), and the shape and atoms relaxed, in the same magnetic order, the pressure changes by +2.06 and −1.93 GPa, which is a bulk modulus of 99.8 GPa.", "The integral of the spin density's size, which is 0.34 μB per atom, changes by +0.59% when squeezed and by +0.75% when stretched. Those make no single slope, as where the spin state changes. The squeezed side alone gives a d ln m/d ln V of −0.29 and the stretched side 0.38, and neither counts as a result."]}, "run_times": {"this_property": ["r²SCAN relaxation in a fixed cell, 3 runs (14 atoms, 7×7×7 k-mesh, spin-polarised): from 16 s (3 steps) to 18 s (4 steps) on 16 vCPUs (AMD EPYC), summing to 51 s."]}}